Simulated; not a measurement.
{"material": "amorphous As₁₉Se₃₇S₃₁Te₁₃", "nominal_atomic_percent": {"As": 19.0, "S": 31.0, "Se": 37.0, "Te": 13.0}, "how_its_cells_were_made": "A learned potential (a NEP) cooled 6 melts of about 100 atoms (starting temperature 1200 K) at 0.7 K/ps, under 0.3 GPa, and another, PET-MAD, annealed them. VASP, in r²SCAN+rVV10 without spin, then relaxed each glass's atoms and volume at 0 K. The melts were cooled under a load, which was chosen to bring six trial glasses near their measured densities. So fast a quench leaves more disorder than a real glass has, and the composition may really crystallise or unmix.", "cell": "Number 5 of 6. One cell's values scatter about the glass's.", "atoms_in_the_cell": {"As": 18, "S": 30, "Se": 36, "Te": 13}, "structure": {"method": "A learned potential's quench, last relaxed in r²SCAN+rVV10 by our DFT code.", "cubic_cell_side_angstrom": 14.157, "positions_angstrom": {"As": [[2.25, 1.0, 11.54], [4.56, 0.83, 3.13], [10.06, 13.96, 13.03], [6.77, 14.07, 0.42], [7.18, 2.96, 12.86], [12.4, 11.15, 13.16], [8.63, 5.66, 2.5], [2.26, 12.72, 2.55], [7.74, 4.99, 6.18], [11.02, 7.63, 8.95], [4.49, 4.33, 3.26], [10.29, 7.95, 12.42], [2.24, 12.26, 8.81], [7.66, 6.24, 11.54], [13.71, 9.63, 5.39], [1.73, 3.08, 2.02], [5.4, 0.86, 10.55], [2.36, 5.02, 11.56]], "S": [[12.32, 6.96, 12.15], [4.69, 3.98, 6.71], [13.19, 12.5, 3.35], [13.66, 7.83, 6.81], [0.97, 12.71, 6.97], [13.35, 3.54, 8.01], [8.92, 7.77, 5.34], [5.63, 5.45, 11.78], [12.35, 3.06, 6.38], [2.47, 3.5, 4.1], [4.26, 1.48, 12.43], [9.64, 12.24, 2.87], [11.83, 13.06, 0.04], [10.39, 9.19, 10.46], [1.94, 10.01, 8.75], [12.97, 8.82, 8.5], [4.21, 10.07, 12.76], [5.6, 8.63, 5.03], [0.35, 3.96, 11.75], [3.41, 14.15, 1.24], [11.67, 5.98, 10.48], [8.4, 12.64, 13.85], [9.82, 6.01, 5.87], [6.44, 11.04, 1.17], [10.24, 12.85, 11.03], [10.32, 5.99, 1.02], [2.85, 4.04, 9.54], [4.98, 10.45, 4.31], [7.49, 1.28, 11.31], [3.39, 13.49, 4.4]], "Se": [[8.15, 1.87, 0.68], [10.66, 1.55, 7.03], [3.8, 7.35, 5.05], [8.12, 4.01, 8.37], [7.62, 1.41, 6.55], [9.06, 4.19, 12.02], [6.71, 8.9, 10.12], [0.86, 2.26, 13.07], [8.03, 6.33, 9.03], [11.79, 0.02, 10.16], [3.23, 8.24, 13.69], [0.3, 1.73, 8.77], [0.3, 14.11, 2.46], [5.4, 12.66, 6.81], [3.81, 6.59, 2.82], [8.8, 9.17, 7.06], [6.69, 13.83, 2.88], [0.86, 8.51, 3.62], [14.09, 10.59, 0.68], [3.77, 9.15, 7.89], [8.61, 11.45, 4.61], [4.56, 10.34, 2.13], [0.68, 5.22, 1.4], [3.89, 3.6, 1.03], [4.6, 8.03, 9.84], [6.51, 7.09, 0.09], [11.68, 9.53, 4.09], [11.95, 3.3, 2.92], [10.63, 9.69, 14.06], [5.46, 12.58, 10.75], [1.43, 6.89, 10.42], [6.86, 4.83, 1.12], [7.96, 2.97, 4.84], [10.52, 1.87, 9.29], [12.16, 13.59, 4.96], [0.4, 12.39, 10.42]], "Te": [[13.39, 5.38, 3.44], [11.14, 3.79, 0.54], [10.55, 10.96, 6.29], [7.01, 12.55, 8.73], [5.08, 4.8, 8.89], [7.9, 8.14, 2.04], [1.82, 12.75, 12.49], [1.03, 8.35, 12.52], [13.07, 8.45, 1.93], [1.57, 0.87, 6.71], [6.56, 9.81, 13.09], [10.19, 0.35, 3.5], [5.02, 1.2, 6.67]]}}, "density": {"method": "The volume that VASP's r²SCAN+rVV10 gave after the learned potential's quench.", "known_error": "It was about 4% under the measured density in 32 chalcogenide glasses and films.", "g_per_cm3": 3.99}, "thermal_conductivity": {"method": "Calculated by the harmonic theory of Allen and Feldman, in r²SCAN+rVV10 without spin, by our plane-wave PAW DFT code. That relaxed the cell's atoms again at its volume, to 0.003 eV/Å, and found its force constants by perturbation theory, at 300 eV and Γ. They were interpolated to 4×4×4 wavevectors. The long-ranged forces of the Born charges are left out in this cell, and the levels there are smeared by 0.05 eV. A mode's diffusivity sums its couplings to the others by the heat flux, and we gave that sum's delta function a Gaussian's standard deviation of 0.42 meV, which is four spacings of the lower half of the modes. The modes have Bose–Einstein statistics, and the structure is frozen at every temperature. Anharmonicity, the long free paths of sound waves, any electrons' heat and a film's interfaces are left out.", "known_error": "It usually reads low, and it failed its check on changes. For about 35 chalcogenide glasses and films at room temperature, it gave a median of about 0.75 of the measured value, and 0.6 to 1.15 for eight in ten. Most bulk selenides read about 0.7, as did Ge₂Sb₂Te₅, the best-measured film, while one laboratory's films and two Te-rich glasses mostly read high. It followed the changes among bulk Ge–Ga–Se glasses, but among like tellurides it did worse than assuming none. Other temperatures are unchecked, and many such glasses soften or crystallise below 600 K.", "cautions": ["Some of these results are doubtful; see the notes after them."], "at_300_k_w_per_m_k": 0.14, "along_x_y_and_z_at_300_k_w_per_m_k": [0.145, 0.15, 0.127], "by_temperature_w_per_m_k": {"100 K": 0.131, "150 K": 0.136, "200 K": 0.139, "250 K": 0.14, "300 K": 0.14, "400 K": 0.141, "500 K": 0.141, "600 K": 0.141}, "notes_on_the_results": {"cautions": ["In this cell, some interpolated modes away from Γ are imaginary, and are left out.", "Its response to a field was very uneven, or off by over 10% by the program's estimate, so it was run again without the field."]}}, "run_times": ["r²SCAN+rVV10 relaxation, perturbation theory with a field and Allen–Feldman sums in our DFT code (97 atoms): 935 s on 16 vCPUs (AMD EPYC).", "r²SCAN+rVV10 relaxation, perturbation theory and Allen–Feldman sums in our DFT code (97 atoms): 651 s on 16 vCPUs (AMD EPYC)."]}